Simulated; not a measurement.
{"material": "amorphous Zn₇₃Mg₂₇ oxide", "family": "amorphous oxide semiconductors", "design": {"base": "Zn", "second": "Mg", "second_percent": 27, "third": null, "third_percent": 0, "fourth": null, "fourth_percent": 0}, "nominal_atomic_percent": {"Mg": 13.5, "O": 50.0, "Zn": 36.5}, "method": "One cell of this glass, which learned potentials quenched from the melt and DFT then relaxed. One cell's values scatter about the glass's. Springs kept the hot anions from pairing. So fast a quench leaves more disorder than a real glass has, and the composition may really crystallise or unmix. VASP then calculated the cells in r²SCAN+rVV10 at one k-point, without spin. A cell counts as relaxed if no force is over 0.15 eV/Å. A learned potential proposes how the ions follow a strain or a field, and directions in which it slides are pinned. That can leave one cell's modulus a fifth too high. The moduli are Voigt's averages, an upper bound. Neighbours are counted within 1.32 times the cation's usual distance to its three nearest anions, and their means are over the cations. The mean bond length averages each kind of bond's median. The formation energy is from the elements' crystals and molecules, whose runs had their own cutoff and k-meshes, with no correction. The electrons' responses are plain r²SCAN's. ε∞ is from our DFT code, by perturbation theory on a 3×3×3 mesh, with the cells as VASP had relaxed them. The ions' part of κ is VASP's, with Born charges from a finite field at one k-point. The spectrum is VASP's, of independent electrons on a 3×3×3 mesh, with the empty bands raised by HSE06's shift. Tauc's line is fitted where α is 30,000 to 200,000 per cm, and no gap is given where it ends well below the cells' lowest transitions. The index is at 633 nm, from our DFT code's ε∞, with that spectrum's dispersion.", "check_against_measurements": {"summary": "Against measurements on dense films and bulk glasses of oxides and oxynitrides, this method's mean error, and its root-mean-square error in a change, were: density 1% low and 5% (45 cases); Young's modulus 18% low and 21% (29 cases); index 1% high and 3% (34 cases); dielectric constant κ 3% low and 37% (76 cases); Tauc gap 13% low and 23% (31 cases, and 1 with no value). Over amorphous materials of all sorts, they were 1% high and 2% for 50 bond lengths, and 1% high and 13% for 53 coordination numbers. No formation energy or thermal conductivity was compared. Those cases had ε∞ from VASP's finite field at one k-point, so the index and κ with our DFT code's ε∞ haven't been compared with measurements.", "properties": {"density": {"bar": "met", "least_change_taken_as_resolved": "12%"}, "Young's modulus": {"bar": "missed, with an error in a change of 21% (23% among films), against a bar of 11% and 64% for predicting no change", "least_change_taken_as_resolved": "26%"}, "refractive index": {"bar": "missed, with an error in a change of 4.1% among films, against a bar of 3.5% and 19% for predicting no change", "least_change_taken_as_resolved": "7%"}, "dielectric constant κ": {"bar": "missed, with an error in a change of 37% (45% among films), against a bar of 15% and 90% for predicting no change", "least_change_taken_as_resolved": "57%"}, "mean bond length": {"bar": "missed, with an error in a change of 2.7% among films, against a bar of 2% and 22% for predicting no change", "least_change_taken_as_resolved": "4%"}, "mean coordination number": {"bar": "missed, with an error in a change of 13% (15% among films), against a bar of 10% and 69% for predicting no change", "least_change_taken_as_resolved": "17%"}}}, "atoms_in_the_cell": {"Mg": 13, "O": 49, "Zn": 36}, "density_g_per_cm3": 4.792, "youngs_modulus_gpa": 90.153, "mean_coordination": 4.041, "mean_bond_length_angstrom": 1.98, "formation_energy_ev_per_atom": -1.851, "static_dielectric_constant": 10.566, "refractive_index": 2.02, "bulk_modulus_gpa": 102.794, "shear_modulus_gpa": 33.296, "electronic_dielectric_constant": 3.856, "hse06_gap_between_levels_at_gamma_ev": 2.631, "failures": [], "structure_from_the_learned_potential": {"cubic_cell_side_angstrom": 10.64, "positions_angstrom": {"Mg": [[2.776, 0.261, 10.086], [1.232, 7.774, 6.328], [8.708, 6.005, 5.504], [4.824, 8.025, 10.498], [1.293, 5.017, 6.621], [0.753, 2.666, 8.63], [7.932, 5.477, 2.138], [7.638, 8.161, 1.377], [3.334, 8.336, 3.833], [6.259, 6.604, 7.526], [7.872, 3.679, 7.895], [7.03, 3.965, 4.377], [3.293, 3.28, 0.378]], "O": [[6.412, 2.408, 7.598], [7.183, 5.311, 8.735], [6.224, 9.369, 0.432], [2.758, 9.164, 6.877], [0.862, 7.366, 10.636], [2.185, 2.383, 3.594], [3.83, 7.993, 1.901], [1.511, 7.85, 4.291], [7.593, 7.409, 6.314], [6.432, 6.375, 1.025], [4.476, 0.543, 8.962], [10.225, 2.251, 1.296], [10.618, 6.109, 5.734], [9.094, 5.0, 0.516], [2.708, 1.505, 0.87], [10.254, 10.416, 10.024], [1.673, 0.972, 8.628], [4.62, 7.439, 4.941], [9.931, 2.191, 4.106], [8.611, 0.111, 2.212], [9.45, 2.789, 8.757], [10.591, 8.663, 7.591], [7.601, 1.658, 10.319], [9.43, 9.38, 4.775], [5.544, 8.114, 8.577], [5.242, 3.228, 4.5], [1.073, 9.854, 2.221], [3.792, 10.337, 3.786], [1.204, 0.435, 5.696], [0.857, 5.006, 2.461], [7.456, 5.806, 4.0], [3.697, 1.778, 6.234], [2.279, 6.385, 7.585], [0.739, 3.215, 6.735], [5.224, 3.336, 10.443], [3.057, 8.953, 9.992], [4.092, 4.296, 1.988], [9.31, 7.33, 2.23], [2.553, 4.918, 5.084], [4.906, 5.094, 7.156], [4.003, 6.161, 10.169], [7.977, 10.264, 7.856], [2.555, 3.509, 9.115], [8.45, 8.042, 10.061], [6.656, 8.701, 3.085], [6.888, 0.708, 4.919], [8.213, 4.103, 6.009], [5.574, 1.063, 2.143], [7.431, 3.502, 2.482]], "Zn": [[5.171, 9.679, 2.276], [4.469, 6.128, 1.695], [4.15, 9.374, 8.149], [3.498, 3.87, 3.753], [7.079, 9.136, 9.194], [7.793, 10.012, 3.883], [2.032, 8.555, 1.103], [5.067, 3.252, 6.439], [7.072, 0.415, 1.023], [10.398, 0.279, 1.195], [5.703, 3.002, 1.718], [10.266, 8.565, 9.583], [5.865, 1.818, 9.419], [8.864, 8.834, 6.657], [3.321, 1.901, 8.108], [3.795, 6.131, 5.932], [8.356, 6.202, 9.905], [5.256, 1.281, 4.078], [10.502, 8.445, 3.303], [6.466, 7.382, 4.501], [9.02, 3.13, 0.046], [2.31, 7.211, 9.335], [1.9, 2.287, 5.497], [3.59, 5.031, 8.592], [10.577, 6.151, 1.231], [8.978, 0.839, 9.115], [5.854, 5.131, 10.195], [10.34, 0.389, 4.594], [6.975, 0.797, 6.746], [0.659, 3.117, 2.629], [1.048, 10.257, 7.51], [8.653, 2.045, 2.616], [1.101, 5.939, 4.064], [9.799, 3.185, 5.707], [3.136, 10.553, 5.616], [2.536, 0.715, 2.57]]}}, "structure_relaxed_by_dft": {"cubic_cell_side_angstrom": 10.617, "positions_angstrom": {"Mg": [[2.759, 0.26, 10.06], [1.215, 7.76, 6.31], [8.687, 5.985, 5.5], [4.816, 8.017, 10.473], [1.274, 5.001, 6.617], [0.748, 2.662, 8.631], [7.926, 5.48, 2.126], [7.632, 8.159, 1.373], [3.336, 8.32, 3.83], [6.237, 6.597, 7.507], [7.845, 3.676, 7.876], [7.027, 3.948, 4.355], [3.284, 3.278, 0.381]], "O": [[6.391, 2.408, 7.587], [7.164, 5.308, 8.711], [6.209, 9.355, 0.43], [2.745, 9.129, 6.858], [0.87, 7.337, 10.602], [2.185, 2.369, 3.588], [3.824, 7.983, 1.899], [1.519, 7.823, 4.283], [7.572, 7.387, 6.304], [6.426, 6.371, 1.017], [4.459, 0.539, 8.943], [10.198, 2.248, 1.278], [10.591, 6.105, 5.732], [9.071, 4.995, 0.51], [2.689, 1.504, 0.869], [10.257, 10.397, 9.995], [1.67, 0.976, 8.609], [4.613, 7.421, 4.936], [9.907, 2.181, 4.092], [8.602, 0.095, 2.213], [9.419, 2.793, 8.728], [10.567, 8.631, 7.579], [7.592, 1.646, 10.297], [9.42, 9.347, 4.77], [5.531, 8.098, 8.561], [5.244, 3.22, 4.48], [1.069, 9.825, 2.233], [3.795, 10.31, 3.787], [1.195, 0.439, 5.69], [0.874, 4.992, 2.447], [7.458, 5.787, 3.984], [3.692, 1.78, 6.221], [2.276, 6.37, 7.56], [0.73, 3.2, 6.74], [5.204, 3.324, 10.416], [3.05, 8.939, 9.983], [4.078, 4.293, 1.981], [9.285, 7.306, 2.215], [2.536, 4.88, 5.094], [4.901, 5.09, 7.134], [4.003, 6.158, 10.148], [7.966, 10.252, 7.837], [2.542, 3.512, 9.107], [8.43, 8.05, 10.05], [6.635, 8.675, 3.064], [6.868, 0.695, 4.905], [8.186, 4.086, 5.992], [5.546, 1.062, 2.129], [7.426, 3.499, 2.461]], "Zn": [[5.147, 9.655, 2.261], [4.466, 6.12, 1.68], [4.144, 9.356, 8.12], [3.495, 3.861, 3.748], [7.057, 9.146, 9.178], [7.777, 9.967, 3.885], [2.024, 8.529, 1.104], [5.061, 3.254, 6.418], [7.057, 0.421, 1.034], [10.383, 0.275, 1.194], [5.69, 3.006, 1.715], [10.251, 8.542, 9.569], [5.853, 1.799, 9.405], [8.84, 8.813, 6.652], [3.312, 1.91, 8.094], [3.764, 6.129, 5.931], [8.322, 6.21, 9.891], [5.234, 1.272, 4.067], [10.479, 8.404, 3.302], [6.458, 7.36, 4.483], [8.976, 3.132, 0.043], [2.318, 7.215, 9.296], [1.892, 2.298, 5.488], [3.587, 5.024, 8.574], [10.562, 6.132, 1.219], [8.978, 0.842, 9.087], [5.842, 5.118, 10.171], [10.342, 0.374, 4.546], [6.947, 0.803, 6.733], [0.672, 3.102, 2.605], [1.034, 10.234, 7.499], [8.637, 2.038, 2.6], [1.098, 5.912, 4.06], [9.765, 3.138, 5.717], [3.122, 10.536, 5.613], [2.531, 0.706, 2.573]]}}, "run_times": ["r²SCAN response to a field in our DFT code, 4 runs (98 to 102 atoms): 24 to 28 s each on one H100."]}